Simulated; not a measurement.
{"formula": "CdH3SI3", "space_group": "Pm", "property": "relaxed structure and formation energy", "method": {"name": "r²SCAN+rVV10", "program": "dft", "known_error": "On molecular and organic crystals with hydrogen in our tests, none with a Hubbard U, it put 14 formation energies 0.1 eV per atom below their measured enthalpies, and made volumes 5% too small, on average. Its competing phases and elements may have used any of our builds. Put on one zero, their energies agreed within 0.13 meV per atom in nine of ten, but about one magnetic run in fifty ended in another state."}, "notes": ["The values with spin–orbit coupling rest on a further run, with no atom moved. All the others leave it out.", "The hull is built from a list of measured and predicted phases of these elements, in the same method. Most of those were relaxed by a learned potential and then loosely by DFT, which in a few left the potential's cell as it was.", "The formation energy leaves out zero-point energy, which matters with so much hydrogen.", "A label such as H1 counts that element's sites, in the structure's order.", "Our list of phases has no other structure of this formula, so none was compared.", "The gap in r²SCAN+rVV10 is typically 20 to 30% too narrow, by our tests.", "With spin–orbit coupling a gap in r²SCAN+rVV10 is usually too narrow, so it needn't be nearer the real one than the gap without."], "values": {"formation_energy_eV_per_atom": -0.317, "energy_above_hull_meV_per_atom": 40, "cohesive_energy_eV_per_atom": 2.29, "band_gap_eV": 2.6, "gap_is_direct": true, "least_direct_gap_eV": 2.6, "density_g_per_cm3": 3.84, "volume_Å3_per_atom": 28.56, "magnetic_order": "none", "formation_energy_with_spin_orbit_eV_per_atom": -0.309, "band_gap_with_spin_orbit_eV": 2.3, "least_direct_gap_with_spin_orbit_eV": 2.3, "dimensions_of_bonding": 1, "is_polar": true, "nearest_neighbours_Å": {"H–S": 1.37, "H–I": 2.39, "Cd–I": 2.72}, "neighbours": {"Cd": "4 I (1 at 2.72, 1 at 2.82 and 2 at 2.85 Å) [CdI₄ tetrahedron, angles 101 to 115°]", "H1": "1 S at 1.37 Å, facing 2 I at 2.92 Å (S–H···I 127°)", "H2": "1 S at 1.41 Å, facing 1 I at 2.39 Å (S–H···I 170°)", "S": "3 H (1 at 1.37 and 2 at 1.41 Å)", "I1": "1 Cd at 2.72 Å", "I2": "2 H at 2.39 Å (bonded to other atoms) and 1 Cd at 2.82 Å", "I3": "2 Cd at 2.85 Å (109° apart)"}, "lowest_mixture_of_other_formulas": [{"formula": "H3SI", "space_group": "R3m", "share_of_atoms": 0.625, "formation_energy_eV_per_atom": -0.145, "structure_is_from": "OQMD"}, {"formula": "CdI2", "space_group": "P6_3mc", "share_of_atoms": 0.375, "formation_energy_eV_per_atom": -0.71, "structure_is_from": "the Materials Project"}], "energy_above_that_mixture_meV_per_atom": 40}, "structure": {"cell": {"a": 6.894, "b": 4.644, "c": 7.221, "beta": 98.78}, "sites": [["Cd", "1a", 0, 0, 0], ["H", "1b", 0.4089, 0.5, 0.4607], ["H", "2c", 0.6018, 0.2883, 0.6526], ["S", "1b", 0.6079, 0.5, 0.5144], ["I", "1a", 0.1552, 0, 0.3692], ["I", "1a", 0.5859, 0, 0.9247], ["I", "1b", 0.0906, 0.5, 0.8022]], "relaxed_in": "r²SCAN+rVV10", "before_relaxation": {"source": "a calculated one from the Alexandria database", "space_group": "P1", "cell": {"a": 4.659, "b": 7.987, "c": 8.232, "alpha": 111.11, "beta": 93.57, "gamma": 93.12}, "sites": [["Cd", "1a", 0, 0, 0], ["H", "1a", 0.2197, 0.6203, 0.6129], ["H", "1a", 0.3071, 0.3933, 0.423], ["H", "1a", 0.6292, 0.5761, 0.5995], ["S", "1a", 0.4066, 0.5811, 0.4771], ["I", "1a", 0.0513, 0.1216, 0.3632], ["I", "1a", 0.4964, 0.1191, 0.8644], ["I", "1a", 0.9549, 0.6174, 0.8488]]}}, "notes_on_the_results": {"notes": ["DFT reaches this structure both by itself and after a learned potential has taken the relaxation's first steps. No distortion of lower symmetry was looked for, except any that an order of spins or orbitals brings, so the crystal may be unstable against one.", "The crystal's relaxation began in space group P1 with 8 atoms in the primitive cell, and ended within 0.03 Å of the higher symmetry of space group Pm.", "Through its 4 I, Cd shares corners with 2 Cd (Cd–I–Cd 109°). That count leaves out S.", "The strongest bonds, judged by their lengths, form chains and separate H₃S groups, and the shortest contact between those is H–I at 2.39 Å. Between atoms other than H it is S–I at 3.64 Å.", "The formation energy is relative to hcp Cd, H₂ molecules, orthorhombic S₈ and solid I₂.", "No moments survive from a start with parallel spins.", "The band gap is direct, at Γ."]}, "run_times": {"relaxation_and_ground_state": ["The learned potential PET-MAD, first guess at the structure, which DFT may not use (8 atoms): 15 s on 4 vCPUs (AMD EPYC).", "r²SCAN+rVV10 single point, 2 runs (8 atoms): 7 s (30 k-points) and 43 s (45 k-points, spin-polarised) on 4 vCPUs (Intel Xeon).", "r²SCAN+rVV10 single point (8 atoms, 45 k-points, spin-polarised): 16 s on 16 vCPUs (Intel Xeon).", "r²SCAN+rVV10 relaxation, 6 runs (8 atoms): from 8 s (30 k-points, 2 steps) to 26 s (45 k-points, 13 steps) on 16 vCPUs (Intel Xeon), summing to 92 s.", "r²SCAN+rVV10 single point with band energies (8 atoms, 48 k-points, bands at 152 k-points): 14 s on 16 vCPUs (Intel Xeon).", "r²SCAN+rVV10 single point with band energies (8 atoms, 48 k-points, bands at 29 k-points): 29 s on 4 vCPUs (Intel Xeon).", "r²SCAN+rVV10+SOC single point with band energies, 2 runs (8 atoms, 30 k-points): 18 s (with a search for the band edges over many further k-points) and 19 s (bands at 13 k-points) on 16 vCPUs (Intel Xeon).", "Together these used 49 vCPU-minutes."]}}